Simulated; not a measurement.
{"series": "Ions by the loss of NH2 from SiMe₃₋ₙ(NH2)ₙ, in the gas", "what_changes": "the number of Me ligands that NH2 replaces, n", "about": "These values are gathered from the members' own records, and the series may have further members that aren't given here. A pair of members is compared in the methods that have both. The methods disagree on it if two put it in opposite orders, each by more than any stated margin, and it's otherwise too close to tell if one is within that margin. Signs are counted likewise. A percentage is null where the mean size is within the margin. Agreement between methods doesn't show that they're right.", "quantities": [{"quantity": "the threshold at 0 K of dissociative attachment, with the electron on what is lost, in eV", "methods_and_checks": ["A threshold is the least energy that an electron has to bring for the parts at rest, with no barrier or resonance calculated, and a negative one means that the step gives out energy. Single points in PySCF, in a triple-zeta basis with diffuse functions (quadruple zeta for CCSD(T)), on ωB97X-D3(BJ) structures, with a shared spin–orbit shift and, unless the value is vertical, zero-point energy. A member may never have been made. Each ion has the lowest form that any start reached. Other isomers weren't searched for, and may lie lower. Thresholds of attachment aren't checked against measurements."], "members": [{"member": "e⁻ + SiMe2(NH2) → SiMe2 + NH2⁻", "ωB97M-V": 2.66, "PBE0-D3(BJ)": 3.0, "r²SCAN-D4": 3.05, "B2GP-PLYP-D3(BJ)": 2.83, "CCSD(T)": 2.67}, {"member": "e⁻ + SiMe(NH2)2 → SiMe(NH2) + NH2⁻", "ωB97M-V": 2.01, "PBE0-D3(BJ)": 2.34, "r²SCAN-D4": 2.38, "B2GP-PLYP-D3(BJ)": 2.17, "CCSD(T)": 2.03}, {"member": "e⁻ + Si(NH2)3 → Si(NH2)2 + NH2⁻", "ωB97M-V": 1.6, "PBE0-D3(BJ)": 1.94, "r²SCAN-D4": 1.97, "B2GP-PLYP-D3(BJ)": 1.76, "CCSD(T)": 1.64}], "agreement": {"margin": 0.05, "all methods": {"on_each_member's_sign": {"agree": 3, "disagree": 0}, "on_each_pair's_order": {"agree": 3, "disagree": 0}}, "PBE0-D3(BJ) against ωB97M-V": {"on_each_member's_sign": {"agree": 3, "disagree": 0}, "on_each_pair's_order": {"agree": 3, "disagree": 0}, "mean_difference": 0.337, "mean_absolute_difference_as_percent_of_the_mean_size": 16.1, "mean_absolute_difference_in_changes_between_members_as_percent_of_their_mean_size": 0.9}, "r²SCAN-D4 against ωB97M-V": {"on_each_member's_sign": {"agree": 3, "disagree": 0}, "on_each_pair's_order": {"agree": 3, "disagree": 0}, "mean_difference": 0.377, "mean_absolute_difference_as_percent_of_the_mean_size": 18.0, "mean_absolute_difference_in_changes_between_members_as_percent_of_their_mean_size": 1.9}, "B2GP-PLYP-D3(BJ) against ωB97M-V": {"on_each_member's_sign": {"agree": 3, "disagree": 0}, "on_each_pair's_order": {"agree": 3, "disagree": 0}, "mean_difference": 0.163, "mean_absolute_difference_as_percent_of_the_mean_size": 7.8, "mean_absolute_difference_in_changes_between_members_as_percent_of_their_mean_size": 0.9}, "CCSD(T) against ωB97M-V": {"on_each_member's_sign": {"agree": 3, "disagree": 0}, "on_each_pair's_order": {"agree": 3, "disagree": 0}, "mean_difference": 0.0233, "mean_absolute_difference_as_percent_of_the_mean_size": 1.1, "mean_absolute_difference_in_changes_between_members_as_percent_of_their_mean_size": 2.8}}}, {"quantity": "the threshold at 0 K of dissociative ionisation, in eV", "methods_and_checks": ["A threshold is the least energy that an electron has to bring for the parts at rest, with no barrier or resonance calculated, and a negative one means that the step gives out energy. Single points in PySCF, in a triple-zeta basis with diffuse functions (quadruple zeta for CCSD(T)), on ωB97X-D3(BJ) structures, with a shared spin–orbit shift and, unless the value is vertical, zero-point energy. A member may never have been made. Each ion has the lowest form that any start reached. Other isomers weren't searched for, and may lie lower. The check that follows covers only the members that are marked as within it. On 16 measured thresholds of dissociative ionisation (of halomethanes, three hydrides and three carbonyls), ωB97M-V is off by a mean of 0.25 eV (2.1%), which passes the limit of 3% that was set beforehand, as do its trends."], "members": [{"member": "e⁻ + SiMe2(NH2) → SiMe2⁺ + NH2 + 2 e⁻", "ωB97M-V": 11.07, "PBE0-D3(BJ)": 11.1, "r²SCAN-D4": 11.07, "B2GP-PLYP-D3(BJ)": 11.11, "CCSD(T)": 11.24}, {"member": "e⁻ + SiMe(NH2)2 → SiMe(NH2)⁺ + NH2 + 2 e⁻", "ωB97M-V": 10.61, "PBE0-D3(BJ)": 10.63, "r²SCAN-D4": 10.56, "B2GP-PLYP-D3(BJ)": 10.62, "CCSD(T)": 10.73}, {"member": "e⁻ + Si(NH2)3 → Si(NH2)2⁺ + NH2 + 2 e⁻", "ωB97M-V": 10.55, "PBE0-D3(BJ)": 10.56, "r²SCAN-D4": 10.48, "B2GP-PLYP-D3(BJ)": 10.54, "CCSD(T)": 10.63}], "agreement": {"margin": 0.05, "all methods": {"on_each_member's_sign": {"agree": 3, "disagree": 0}, "on_each_pair's_order": {"agree": 3, "disagree": 0}}, "PBE0-D3(BJ) against ωB97M-V": {"on_each_member's_sign": {"agree": 3, "disagree": 0}, "on_each_pair's_order": {"agree": 3, "disagree": 0}, "mean_difference": 0.02, "mean_absolute_difference_as_percent_of_the_mean_size": 0.2, "mean_absolute_difference_in_changes_between_members_as_percent_of_their_mean_size": 3.8}, "r²SCAN-D4 against ωB97M-V": {"on_each_member's_sign": {"agree": 3, "disagree": 0}, "on_each_pair's_order": {"agree": 3, "disagree": 0}, "mean_difference": -0.04, "mean_absolute_difference_as_percent_of_the_mean_size": 0.4, "mean_absolute_difference_in_changes_between_members_as_percent_of_their_mean_size": 13.5}, "B2GP-PLYP-D3(BJ) against ωB97M-V": {"on_each_member's_sign": {"agree": 3, "disagree": 0}, "on_each_pair's_order": {"agree": 3, "disagree": 0}, "mean_difference": 0.0133, "mean_absolute_difference_as_percent_of_the_mean_size": 0.2, "mean_absolute_difference_in_changes_between_members_as_percent_of_their_mean_size": 9.6}, "CCSD(T) against ωB97M-V": {"on_each_member's_sign": {"agree": 3, "disagree": 0}, "on_each_pair's_order": {"agree": 3, "disagree": 0}, "mean_difference": 0.123, "mean_absolute_difference_as_percent_of_the_mean_size": 1.1, "mean_absolute_difference_in_changes_between_members_as_percent_of_their_mean_size": 17.3}}}]}